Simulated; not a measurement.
{"formula": "Ba2Rh2Si", "space_group": "C2/c", "property": "plasma frequency and Fermi velocity", "method": {"name": "r²SCAN", "program": "The DFT code and BoltzTraP2 26.3.1", "known_error": "In our tests on 28 metals, its plasma frequencies missed the measured ones by 13% in the median and were mostly too high, most of all in the magnets Fe and FeSn, at 1.7 and 2.6 times the measured."}, "notes": ["BoltzTraP2 interpolated the bands from 1738 irreducible k-points. The sums over the Fermi surface are at 300 K, without spin–orbit coupling. The plasma frequency is Drude's, unscreened. All electrons are taken to have one mean free path λ, which isn't calculated. Correlations that make electrons heavier are left out."], "structure": {"cell": {"a": 10.818, "b": 6.237, "c": 7.564, "beta": 101.57}, "sites": [["Ba", "8f", 0.1506, 0.1202, 0.1484], ["Rh", "8f", 0.1129, 0.3838, 0.5111], ["Si", "4e", 0, 0.57, 0.25]], "relaxed_in": "r²SCAN", "starting_structure": "a calculated one from the Alexandria database"}, "values": {"plasma_frequency_eV": 2.8, "rms_fermi_velocity_1e5_m_per_s": 3.55, "resistivity_times_mean_free_path_1e-16_ohm_m2": 24.3, "lowest_plasma_frequency_eV": 1.86, "highest_plasma_frequency_eV": 3.74, "resistivity_times_mean_free_path_along_best_axis_1e-16_ohm_m2": 15.0, "resistivity_times_mean_free_path_along_worst_axis_1e-16_ohm_m2": 43.6}, "ground_state": {"method": "r²SCAN", "program": "dft", "energy_above_hull_meV_per_atom": 77, "magnetic_order": "none"}, "notes_on_the_results": {"notes": ["The plasma frequency is 3.74 eV at 7° from c, 2.48 at 7° from the normal to the bc plane and 1.86 along b, with a root mean square of 2.80. On their own k-mesh, these sums have 0.60 states per eV and atom at the Fermi level.", "The resistivity times λ is 15.0 × 10⁻¹⁶ Ω m² at 6° from c, 29.6 at 6° from the normal to the bc plane and 43.6 along b, with a harmonic mean of 24.3."]}, "run_times": {"this_property": ["r²SCAN single point with band energies, 8 runs (10 atoms, 196 k-points): from 10 s (bands at 262 k-points) to 83 s (bands at 664 k-points) on 16 vCPUs, summing to 3.1 min.", "BoltzTraP2, band interpolation and Boltzmann transport, 4 runs (10 atoms, 5 bands): from 2 s (93 irreducible k-points) to 17 s (1,738 irreducible k-points) on 4 vCPUs (AMD EPYC), summing to 27 s.", "Together these used 51 vCPU-minutes."]}}